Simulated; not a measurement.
{"formula": "LaAuIn6", "space_group": "P4/mmm", "property": "Bader charges", "method": {"name": "r²SCAN, with Bader's analysis of the density", "program": "our DFT code", "known_error": "In our tests on over 100 crystals, our DFT code's and VASP's mean charges of an element differed by 0.01 e in the median, and by about 0.3 e at most, in perchlorates, where our DFT code's match a calculation with all the electrons."}, "notes": ["Sites are numbered by element in the order of the structure's list, and are given only where an element's atoms differ by 0.05 e or more.", "A Bader charge is not an oxidation state: in a salt it's usually smaller, and in an alloy it also counts how the atoms share the space.", "Our own script averages the atoms' charges, and gives any maximum of the density on a bond between two like atoms of a non-metal or metalloid to those atoms.", "Electrons between the atoms, as in an electride, count as an atom's unless the density has a maximum there.", "The values leave out spin–orbit coupling."], "values": {"mean_charges_e": {"La": 1.47, "Au": -1.05, "In": -0.07}, "charges_of_unlike_sites_e": {"In1": -0.48, "In2": 0.13}, "mean_basin_volumes_Å3": {"La": 27.9, "Au": 26.1, "In": 25.9}}, "structure": {"cell": {"a": 4.907, "c": 8.709}, "sites": [["La", "1a", 0, 0, 0], ["Au", "1b", 0, 0, 0.5], ["In", "2h", 0.5, 0.5, 0.1542], ["In", "4i", 0, 0.5, 0.3284]], "relaxed_in": "r²SCAN", "starting_structure": "a calculated one from the Alexandria database"}, "ground_state": {"method": "r²SCAN", "program": "our DFT code", "energy_above_hull_meV_per_atom": 63, "magnetic_order": "none"}, "run_times": {"this_property": ["Our DFT code, r²SCAN single point with Bader charges (8 atoms, 392 k-points): 25 s on 4 vCPUs (Intel Xeon)."]}}